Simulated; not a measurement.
{"formula": "Ba3Pd4Ag2", "space_group": "C2/m", "property": "orbital make-up of the electronic states", "method": {"name": "r²SCAN, with Löwdin's projections of the states", "program": "our DFT code", "known_error": "In our tests on 61 crystals, our DFT code and VASP agreed within 0.05 eV on a centre and 1 point on a share nine times in ten, but another choice of orbitals often changes a share by 10 to 60% of itself, and typically moves a centre by 0.1 eV, or by 0.3 for an early metal's d and 0.7 for a metal's p."}, "notes": ["Our DFT code projects the states on free atoms' orbitals, made orthogonal by Löwdin's method, and our own script averages over energy, so counts and shares are approximate.", "A shell's centre is the mean energy of the middle 80% of its filled states, over all its element's atoms, and its marks are the means around their 10% and 90% points. Its count includes its share of the bonds, so a formally empty shell has one too.", "Energies are from the Fermi level, and states are counted down to −12 eV, or −17 for Ba 5p. A shell may have gaps between its marks, so its centre is a mean and needn't be a level. Weight in a distant band can pull a mark far out, and the centre too.", "Densities of states are of both spins, and are converged to about 5%, except beside narrow peaks and in dips. Those at the Fermi level are averaged over about 0.1 eV, so beside a steep edge they take in its tail.", "The rest of the states lies in shells that aren't named, such as most elements' outer s, or in no orbital, as between the atoms. Most metals' empty p shells aren't projected on, so their neighbours' counts and shares take in part of that weight.", "The empty d shell of Ba is projected on for the shares, and not for the counts.", "The d shell of Ba is wide enough to take in part of the neighbours' states, so its weight at the Fermi level can be too high.", "These states are calculated without spin–orbit coupling, which would split Ba 5p."], "values": {"filled_shells": {"Ba 5p": {"electrons_per_atom": 6.0, "centre_eV": -13.54, "lower_mark_eV": -13.7, "upper_mark_eV": -13.4}, "Pd 4d": {"electrons_per_atom": 9.6, "centre_eV": -2.26, "lower_mark_eV": -3.5, "upper_mark_eV": -1.3}, "Ag 4d": {"electrons_per_atom": 9.9, "centre_eV": -4.79, "lower_mark_eV": -5.0, "upper_mark_eV": -3.7}}, "states_at_the_fermi_level_per_eV_per_atom": 0.38, "mean_states_per_eV_per_atom_in_ranges_from_the_fermi_level": {"−1.5 to 0 eV": 0.74, "−0.3 to 0 eV": 0.42, "0 to 0.3 eV": 0.39, "0 to 1.5 eV": 0.43}, "shares_at_the_fermi_level_percent": {"Pd 4d": 30, "Ba 5d": 29, "Ag 4d": 3, "the rest": 39}, "states_at_the_fermi_level_per_eV_per_atom_of_its_element": {"Ba 5d": 0.33, "Pd 4d": 0.25, "Ag 4d": 0.055}}, "structure": {"cell": {"a": 11.911, "b": 4.615, "c": 9.118, "beta": 103.77}, "sites": [["Ba", "2a", 0, 0, 0], ["Ba", "4i", 0.339, 0, 0.3272], ["Pd", "4i", 0.0591, 0, 0.3939], ["Pd", "4i", 0.2772, 0, 0.9484], ["Ag", "4i", 0.3827, 0, 0.7192]], "relaxed_in": "r²SCAN", "starting_structure": "a calculated one from the Alexandria database"}, "ground_state": {"method": "r²SCAN", "program": "our DFT code", "energy_above_hull_meV_per_atom": 94, "magnetic_order": "none"}, "notes_on_the_results": {"notes": ["Within 1.5 eV of the Fermi level the density of states, per eV and atom and averaged over about 0.1 eV, is highest (2.40) at the lower end of that range. Within 1.5 eV of the Fermi level it is lowest (0.26) at −0.50 eV."]}, "run_times": {"this_property": ["Our DFT code, r²SCAN single point with density of states, 2 runs (9 atoms, 256 k-points, 1,800-point k-mesh for the density of states): 76 s to 1.7 min each on 16 vCPUs (Intel Xeon).", "Of these, the runs added for the analysis of the shells (methods run: r²SCAN) used 27 vCPU-minutes.", "Of these, the runs added for the analysis of the Fermi level (methods run: r²SCAN) used 20 vCPU-minutes.", "A calculation may also rest on runs that weren't added for it."]}}